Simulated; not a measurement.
{"formula": "BaC2O2N2", "space_group": "R-3c", "property": "relaxed structure and formation energy", "method": {"name": "r²SCAN", "program": "dft", "known_error": "On compounds other than oxides and halides in our tests, it missed measured formation enthalpies by 0.06 eV per atom and volumes by 1.6% on average. Its competing phases and elements may have used any of our builds. Put on one zero, their energies agreed within 0.13 meV per atom in nine of ten, but about one magnetic run in fifty ended in another state."}, "notes": ["A learned potential took the relaxation's first steps, and DFT finished it. No distortion of lower symmetry was looked for, except any that an order of spins or orbitals brings, so the crystal may be unstable against one.", "The hull is built from a list of measured and predicted phases of these elements, in the same method. Most of those were relaxed by a learned potential and then loosely by DFT, which in a few left the potential's cell as it was.", "A label such as Ba1 counts that element's sites, in the structure's order.", "The formation energy is relative to bcc Ba, graphite, O₂ molecules and N₂ molecules.", "The gap in r²SCAN is typically 20 to 30% too narrow, by our tests."], "structure": {"cell": {"a": 7.101, "c": 40.674}, "sites": [["Ba", "6a", 0, 0, 0.25], ["Ba", "12c", 0, 0, 0.1498], ["C", "36f", 0.038, 0.2023, 0.4621], ["O", "36f", 0.0068, 0.2685, 0.703], ["N", "36f", 0.0391, 0.2107, 0.5385]], "relaxed_in": "r²SCAN", "before_relaxation": {"source": "a calculated one from the Materials Project", "space_group": "R-3c", "cell": {"a": 7.183, "c": 40.703}, "sites": [["Ba", "6a", 0, 0, 0.25], ["Ba", "12c", 0, 0, 0.1488], ["C", "36f", 0.0355, 0.2003, 0.4612], ["O", "36f", 0.0045, 0.2712, 0.7034], ["N", "36f", 0.0366, 0.2089, 0.5395]]}}, "values": {"formation_energy_eV_per_atom": -1.366, "energy_above_hull_meV_per_atom": 0, "cohesive_energy_eV_per_atom": 6.01, "band_gap_eV": 5.07, "gap_is_direct": false, "least_direct_gap_eV": 5.1, "density_g_per_cm3": 3.72, "volume_Å3_per_atom": 14.1, "magnetic_order": "none", "dimensions_of_bonding": 3, "is_polar": false, "nearest_neighbours_Å": {"C–O": 1.29, "C–N": 1.35, "Ba–O": 2.68}, "neighbours": {"Ba1": "6 O at 2.68 Å [BaO₆ trigonal prism]", "Ba2": "6 O (3 at 2.79 and 3 at 2.87 Å) and 3 N at 2.98 Å", "C": "1 O at 1.29 Å and 2 N at 1.35 Å", "O": "1 C at 1.29 Å and 3 Ba (1 at 2.68, 1 at 2.79 and 1 at 2.87 Å)", "N": "2 C at 1.35 Å (116° apart) and 1 Ba at 2.98 Å"}, "shortest_distances_of_other_pairs_Å": {"Ba–C": 3.32}, "lowest_mixture_of_other_formulas": [{"formula": "BaCO3", "space_group": "Pnma", "share_of_atoms": 0.476, "formation_energy_eV_per_atom": -2.45, "structure_is_from": "the Materials Project"}, {"formula": "N2", "space_group": "Pa-3", "share_of_atoms": 0.191, "formation_energy_eV_per_atom": -0.016, "structure_is_from": "the Materials Project"}, {"formula": "BaCN2", "space_group": "I4/mcm", "share_of_atoms": 0.191, "formation_energy_eV_per_atom": -0.941, "structure_is_from": "our own calculations"}, {"formula": "C", "share_of_atoms": 0.143}], "energy_above_that_mixture_meV_per_atom": -17}, "notes_on_the_results": {"notes": ["Its formula gives only the ratio of its atoms. Judged by their distances, some form C3N3O3 groups.", "Through its 6 O, Ba1 shares faces with 2 Ba, and corners with 6 Ba (Ba–O–Ba 128°) and 6 C. Through its 6 O and 3 N, Ba2 shares a face with 1 Ba, edges with 3 Ba and 3 C, and corners with 3 Ba and 6 C. Through its 1 O and 2 N, C shares an edge with 1 Ba, and corners with 3 Ba and 2 C (C–N–C 116°).", "An estimate puts this formula's other structure higher. It rests on a stored DFT result in the DFT code's r²SCAN+rVV10, shifted by a fit to the scale of the DFT code's r²SCAN. Only the shift depends on a structure that a learned potential relaxed. The nearest is in space group P-1, and is estimated to lie about 25 meV per atom higher.", "The relaxed crystal is itself among the listed phases, one from the Materials Project, and the Materials Project or the COD lists a sample in its space group.", "No moments survive from a start with parallel spins.", "The band gap is indirect, from a point near k = (0.3, 0.3, 0) to the zone-boundary point k = (0, 0.5, 1). The least direct gap lies at the zone-boundary point k = (0, 0.5, 1). Here k is in the reciprocal axes of the conventional cell."]}, "run_times": {"relaxation_and_ground_state": ["The learned potential PET-MAD, first guess at the structure, which DFT may not use (42 atoms): 22 s on 4 vCPUs (AMD EPYC).", "r²SCAN single point, 2 runs (42 atoms): 9 s (25 k-points, spin-polarised) and 12 s (81 k-points) on 16 vCPUs (AMD EPYC).", "r²SCAN relaxation (42 atoms, 25 k-points, 6 steps): 10 s on 16 vCPUs (AMD EPYC).", "r²SCAN single point with band energies, 2 runs (42 atoms, 25 k-points): 12 s (bands at 17 k-points) and 16 s (bands at 27 k-points) on 16 vCPUs (AMD EPYC).", "Together these used 17 vCPU-minutes."]}}